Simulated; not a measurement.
{"formula": "La2AlSb4", "space_group": "P-4m2", "property": "relaxed structure and formation energy", "method": {"name": "r²SCAN+rVV10", "program": "dft", "known_error": "On compounds with a large volume per atom in our tests, it missed measured formation enthalpies by 0.06 eV per atom and volumes by 1.7% on average. Its competing phases and elements may have used any of our builds. Put on one zero, their energies agreed within 0.13 meV per atom in nine of ten, but about one magnetic run in fifty ended in another state."}, "notes": ["A learned potential took the relaxation's first steps, and DFT finished it. No distortion of lower symmetry was looked for, except any that an order of spins or orbitals brings, so the crystal may be unstable against one.", "The values with spin–orbit coupling rest on a further run, with no atom moved. All the others leave it out.", "The hull is built from a list of measured and predicted phases of these elements, in the same method. Most of those were relaxed by a learned potential and then loosely by DFT, which in a few left the potential's cell as it was.", "The states at the Fermi level are averaged over about 0.1 eV.", "A label such as Sb1 counts that element's sites, in the structure's order.", "The formation energy is relative to double hcp La, fcc Al and rhombohedral Sb.", "Our list of phases has no other structure of this formula, so none was compared."], "values": {"formation_energy_eV_per_atom": -0.918, "energy_above_hull_meV_per_atom": 31, "cohesive_energy_eV_per_atom": 4.26, "band_gap_eV": 0.0, "states_at_fermi_level_per_eV_per_atom": 0.26, "unenhanced_sommerfeld_coefficient_mJ_per_K2_per_mol_of_atoms": 0.6, "density_g_per_cm3": 6.4, "volume_Å3_per_atom": 29.33, "magnetic_order": "none", "formation_energy_with_spin_orbit_eV_per_atom": -0.92, "band_gap_with_spin_orbit_eV": 0.0, "states_at_fermi_level_with_spin_orbit_per_eV_per_atom": 0.26, "dimensions_of_bonding": 3, "is_polar": false, "nearest_neighbours_Å": {"Al–Sb": 2.71, "Sb–Sb": 3.1, "La–Sb": 3.33}, "neighbours": {"La": "8 Sb (4 at 3.33 and 4 at 3.34 Å) and 2 Al at 3.57 Å", "Al": "4 Sb at 2.71 Å and 4 La at 3.57 Å", "Sb1": "4 Sb at 3.10 Å and 4 La at 3.34 Å", "Sb2": "4 Sb at 3.10 Å and 4 La at 3.34 Å", "Sb3": "2 Al at 2.71 Å (108° apart) and 4 La at 3.33 Å"}, "lowest_mixture_of_other_formulas": [{"formula": "LaSb2", "space_group": "Cmce", "share_of_atoms": 0.429, "formation_energy_eV_per_atom": -1.043, "structure_is_from": "the Materials Project"}, {"formula": "AlSb", "space_group": "F-43m", "share_of_atoms": 0.286, "formation_energy_eV_per_atom": -0.238, "structure_is_from": "the Materials Project"}, {"formula": "LaSb", "space_group": "Fm-3m", "share_of_atoms": 0.286, "formation_energy_eV_per_atom": -1.52, "structure_is_from": "the Materials Project"}], "energy_above_that_mixture_meV_per_atom": 31}, "structure": {"cell": {"a": 4.389, "c": 10.658}, "sites": [["La", "2g", 0, 0.5, 0.2639], ["Al", "1a", 0, 0, 0], ["Sb", "1c", 0.5, 0.5, 0.5], ["Sb", "1d", 0, 0, 0.5], ["Sb", "2g", 0, 0.5, 0.8505]], "relaxed_in": "r²SCAN+rVV10", "before_relaxation": {"source": "a calculated one from the Alexandria database", "space_group": "P-4m2", "cell": {"a": 4.424, "c": 10.634}, "sites": [["La", "2g", 0, 0.5, 0.2618], ["Al", "1a", 0, 0, 0], ["Sb", "1c", 0.5, 0.5, 0.5], ["Sb", "1d", 0, 0, 0.5], ["Sb", "2g", 0, 0.5, 0.8479]]}}, "notes_on_the_results": {"notes": ["The relaxed crystal is itself among the listed phases, one from Alexandria.", "No moments survive from a start with parallel spins."]}, "run_times": {"relaxation_and_ground_state": ["The learned potential PET-MAD, first guess at the structure, which DFT may not use (7 atoms): 8 s on 4 vCPUs (AMD EPYC).", "r²SCAN+rVV10 single point, 4 runs (7 atoms): from 9 s (75 k-points, spin-polarised) to 43 s (432 k-points) on 4 vCPUs, summing to 99 s.", "r²SCAN+rVV10 relaxation (7 atoms, 196 k-points, 5 steps): 20 s on 4 vCPUs (Intel Xeon 6975P-C).", "r²SCAN+rVV10 single point with band energies (7 atoms, 256 k-points, bands at 121 k-points): 54 s on 4 vCPUs (Intel Xeon Platinum 8259CL).", "r²SCAN+rVV10 single point with density of states (7 atoms, 147 k-points, 1,176-point k-mesh for the density of states): 15 s on 4 vCPUs (Intel Xeon 6975P-C).", "r²SCAN+rVV10+SOC single point with density of states (7 atoms, 147 k-points, 1,176-point k-mesh for the density of states): 4 s on one H100 GPU.", "Together these used 13 vCPU-minutes and 4 s of an H100."]}}